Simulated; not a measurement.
{"formula": "Fe3Co5", "space_group": "Im-3m", "property": "magnetocrystalline anisotropy and orbital moments", "method": {"name": "r²SCAN with spin–orbit coupling, by second variation with a local stand-in for r²SCAN's exchange–correlation kernel in the spins' response", "program": "dft", "known_error": "We haven't tested its orbital moments against measurements."}, "notes": ["Orbital moments are means over a site's atoms, within atomic spheres, in second variation, and positive where parallel to the atom's spin.", "The finest k-mesh has 512 points, with 61 empty bands and a smearing of 0.1 eV.", "An element's sites are numbered as they come in the structure.", "The remaining notes are on the crystal's structure and ground state.", "r²SCAN puts the magnetic metals Cr, Fe and Co too low in energy beside many of their compounds, so one that has been made can seem unstable, most of all where that element is among its competing phases.", "r²SCAN can give a metal moments that are too large, or that the real one lacks, and can choose the wrong order."], "values": {"anisotropy_constant_MJ_per_m3": null, "spin_magnetisation_T": 2.35, "orbital_moments_μB": {"spins along a": {"Fe": 0.046, "Co1": 0.078, "Co2": 0.06}}}, "structure": {"cell": {"a": 5.654}, "sites": [["Fe", "6b", 0, 0.5, 0.5], ["Co", "2a", 0, 0, 0], ["Co", "8c", 0.25, 0.25, 0.25]], "relaxed_in": "r²SCAN", "starting_structure": "a calculated one from the Alexandria database"}, "ground_state": {"method": "r²SCAN", "program": "dft", "energy_above_hull_meV_per_atom": 12, "magnetic_order": "ferromagnetic"}, "notes_on_the_results": {"notes": ["Spin–orbit coupling is added to the collinear state by second variation. In r²SCAN the spin moments within atomic spheres are Fe 3.04, Co1 2.09, Co2 1.98 μB.", "The crystal and its order are cubic, so to second order in the coupling no direction is favoured. The fourth-order constant that is left isn't calculated. In a metal it is usually some hundredths of a MJ/m³, but can be much more where an atom has a large orbital moment."]}, "run_times": {"this_property": ["r²SCAN single point with force-theorem magnetic anisotropy (8 atoms, 8×8×8 k-mesh, spin-polarised): 44 s on 4 vCPUs (AMD EPYC)."]}}